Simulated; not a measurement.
{"formula": "K3Bi", "space_group": "P6_3cm", "property": "refractive index and optical absorption", "method": {"name": "r²SCAN+rVV10 by independent particles, moved to HSE06's gap, without excitons, local fields, phonons or spin–orbit coupling", "program": "dft", "known_error": "In our test on PbTe, whose gap spin–orbit coupling nearly closes, this method falsely made it a solar cell of 28% efficiency."}, "notes": ["The onsets share the error of HSE06's gap. In our tests on 56 compounds of Tl, Pb or Bi, HSE06 without spin–orbit coupling missed the measured gap by 0.5 eV on average, and was usually too wide.", "The remaining notes are on the crystal's structure and ground state.", "The ground state's two gaps alone don't show whether spin–orbit coupling has inverted the bands.", "Without spin–orbit coupling, the gap in r²SCAN+rVV10 of a compound of Pb, Bi or Po can be far wider than the real one, as it is in PbTe and Bi₂Te₃.", "With spin–orbit coupling a gap in r²SCAN+rVV10 is usually too narrow, unless the bands are inverted, so it needn't be nearer the real one than the gap without."], "caution": "Some of these results are doubtful; see the notes after them.", "values": {"refractive_index_at_long_wavelengths": 2.82, "electronic_permittivity": 7.93, "refractive_index_at_589_nm": 2.99, "refractive_index_at_589_nm_by_polarisation": {"across c": 3.09, "along c": 2.87}, "birefringence_at_long_wavelengths": 0.156, "birefringence_at_589_nm": 0.226, "abbe_number": null, "onset_of_direct_absorption_at_1_per_μm_eV": 0.62, "onset_above_band_gap_eV": 0.09, "onset_of_direct_absorption_at_10_per_μm_eV": 1.77, "direct_absorption_at_589_nm_per_μm": 36, "efficiency_of_an_ideal_solar_cell_0.5_μm_thick_by_direct_absorption_percent": 15.2}, "structure": {"cell": {"a": 10.608, "c": 10.839}, "sites": [["K", "2a", 0, 0, 0], ["K", "4b", "1/3", "2/3", 0.0715], ["K", "6c", 0.3076, 0, 0.2129], ["K", "6c", 0.3562, 0, 0.88], ["Bi", "6c", 0.331, 0, 0.5464]], "relaxed_in": "r²SCAN+rVV10", "starting_structure": "a calculated one from the Materials Project"}, "ground_state": {"method": "r²SCAN+rVV10", "program": "dft", "energy_above_hull_meV_per_atom": 0, "magnetic_order": "none"}, "notes_on_the_results": {"notes": ["Spin–orbit coupling takes much of HSE06's gap, so this spectrum, which lacks it, may be far from the real one.", "Every transition is moved up by 0.09 eV, which makes the least direct gap 0.54 eV, as in HSE06. That is also its band gap, to within 0.02 eV.", "The transition across r²SCAN+rVV10's least direct gap, at Γ, is allowed: its Kane energy 2|p|²/m is 1.62 eV, as a mean over polarisations (0.00 across c and 4.9 along c). That is summed over the 3 transitions within about 0.03 eV of the lowest. Another strong transition lies only 0.06 eV higher, and isn't counted.", "The polarisations' onsets lie close together: their spread, from where one reaches 1 per μm to where all do, is 0.05 eV.", "Up to 8 eV, the mean ε₂, smoothed by 0.1 eV, has peaks of 9.6 at 2.1 eV, 10 at 3.0 eV and 1.9 at 6.8 eV.", "Light of 589 nm lies above the direct gap, so the index there is the real part of a complex one, which we haven't tested and which can change fast with the wavelength. The mean index doesn't rise from 656 nm to 486, where it is 3.59 and 2.07, so it has no Abbe number.", "Sunlight (AM1.5G) offers 65.8 mA/cm² above the band gap of 0.53 eV, of which a film 500 nm thick on a mirror, with no reflection at its front, absorbs 61.8. With only the radiative loss of a perfect absorber with that gap, a film's efficiency would be 15.2%.", "Spin–orbit coupling, which is left out, leaves little or no band gap, and may move the onsets too. A solar cell's efficiency could be far from this one."]}, "run_times": {"this_property": ["HSE06 single point with band energies (24 atoms, 2×2×2 k-mesh, bands at 3 k-points): 43 s on 32 vCPUs (AMD EPYC).", "r²SCAN+rVV10 single point with independent-particle optics (24 atoms, 4×4×4 k-mesh, 299 bands, k·p interpolation between the k-points): 74 s on 16 vCPUs (AMD EPYC).", "r²SCAN+rVV10 single point with independent-particle optics (24 atoms, 4×4×4 k-mesh, 1 k-point for the optics, 34 empty bands): 39 s on 16 vCPUs (AMD EPYC).", "Together these used 53 vCPU-minutes."]}}